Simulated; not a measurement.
{"formula": "AgMgP2O7", "space_group": "C2", "property": "band gap and magnetic moments under pressure", "method": {"name": "r²SCAN, from cells of slightly less and more volume with the shape and atoms relaxed, at 0 K", "program": "dft", "known_error": "In our tests of r²SCAN on nine mostly stiff crystals without moments, the gap's dE/d ln V was on average 1.0 eV from the measured one and its dE/dP 7 meV per GPa, though a soft crystal's error per GPa can be many times that, and those tests say nothing of a magnet's slopes."}, "notes": ["The remaining notes are on the crystal's structure and ground state.", "r²SCAN can choose the wrong magnetic order, or give one to a crystal that really has none."], "caution": "Some of these results are doubtful; see the notes after them.", "structure": {"cell": {"a": 6.718, "b": 8.455, "c": 4.556, "beta": 104.14}, "sites": [["Ag", "2a", 0, 0, 0], ["Mg", "2a", 0, 0.6193, 0], ["P", "4c", 0.2033, 0.2958, 0.4123], ["O", "2b", 0, 0.2341, 0.5], ["O", "4c", 0.1323, 0.8003, 0.2883], ["O", "4c", 0.1698, 0.4532, 0.2589], ["O", "4c", 0.2457, 0.1609, 0.2095]], "relaxed_in": "r²SCAN", "starting_structure": "a guess, made by putting other elements into another crystal's structure, and relaxing or resizing it with learned potentials"}, "values": {"gap_slope_with_pressure_meV_per_GPa": 7.4, "gap_slope_with_log_volume_eV": -0.81, "least_direct_gap_slope_with_log_volume_eV": -1.19, "log_moment_slope_with_log_volume": -0.1, "hydrostatic_bulk_modulus_GPa": 108}, "ground_state": {"method": "r²SCAN", "program": "dft", "energy_above_hull_meV_per_atom": 1, "band_gap_eV": 0.83, "magnetic_order": "antiferromagnetic"}, "notes_on_the_results": {"notes": ["With 2% less and more volume (steps of 0.02 in ln V), and the shape and atoms relaxed, in the same magnetic order, the pressure changes by +2.31 and −2.02 GPa, which is a bulk modulus of 108 GPa. Each 1% of volume changes a by 0.41%, b by 0.31% and c by 0.37%, and the angles too.", "The r²SCAN gap changes by +16 meV when squeezed and by −16 meV when stretched, so dE/d ln V is −0.81 eV and dE/dP is 7.4 meV per GPa.", "The least direct gap changes by +23 meV when squeezed and by −24 meV when stretched, so its dE/d ln V is −1.19 eV and its dE/dP is 10.9 meV per GPa.", "The integral of the spin density's size, which is 0.09 μB per atom, changes by +0.19% when squeezed and by −0.22% when stretched, so d ln m/d ln V is −0.10.", "A slope of under 1 eV in the volume is within the method's error, so even its sign is unsure.", "The remaining notes are on the crystal's structure and ground state.", "Without a U, the gap in r²SCAN of a compound with moments on an open d shell can be several times too narrow."]}, "run_times": {"this_property": ["r²SCAN relaxation in a fixed cell, 7 runs (22 atoms, 144 k-points, spin-polarised): from 31 s (2 steps) to 71 s (5 steps) on 16 vCPUs (AMD EPYC), summing to 6.4 min.", "r²SCAN single point with band energies, 3 runs (22 atoms, 144 k-points, bands at 54 k-points, spin-polarised): 23 to 31 s each on 16 vCPUs (AMD EPYC), summing to 84 s.", "Together these used 2.1 vCPU-hours."]}}